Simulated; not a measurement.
{"formula": "TlMoHCl6", "space_group": "P1", "property": "electric field gradients and quadrupole couplings", "method": {"name": "r²SCAN+U+rVV10 (U = 2.7 eV on Mo)", "program": "dft", "known_error": "In our tests on 74 crystals, none a known magnet or with a U, 83 quadrupole couplings lay typically 10% from the measured ones, but small ones can be far off, and in four salts with nearly degenerate d orbitals Fe's Mössbauer splittings were mostly 1.6 to 3 times too large."}, "notes": ["The gradients are for atoms at rest. Vzz is the tensor's principal value of largest size. A coupling is the size of eQVzz/h, for the isotope's tabulated quadrupole moment Q (Stone, IAEA, INDC(NDS)-0833, 2021). A site's number counts its element's sites in the structure's order.", "Spin–orbit coupling is left out, which can move the gradients at and beside Tl. In our tests it moved some heavy elements' by next to nothing, and Bi's in Bi₂Se₃ by over half.", "We haven't compared a gradient at Tl with measurement, so the known error doesn't cover it.", "The gradients are those of the magnetic state, whose order, uneven filling of the orbitals or slight distortion can give a site a gradient or an asymmetry that the structure's symmetry forbids. Where it makes a site's atoms differ, the largest is given. An NQR line leaves out the hyperfine field of that order, which would split it.", "Our tests had no ²H.", "The remaining notes are on the crystal's structure and ground state.", "r²SCAN+U+rVV10 can choose the wrong magnetic order, or give one to a crystal that really has none."], "caution": "Some of these results are doubtful; see the notes after them.", "structure": {"cell": {"a": 6.155, "b": 6.211, "c": 6.698, "alpha": 97.3, "beta": 100.68, "gamma": 111.15}, "sites": [["Tl", "1a", 0, 0, 0], ["Mo", "1a", 0.8778, 0.38, 0.4816], ["H", "1a", 0.8473, 0.8563, 0.4749], ["Cl", "1a", 0.1987, 0.6671, 0.7425], ["Cl", "1a", 0.0941, 0.1189, 0.4993], ["Cl", "1a", 0.6517, 0.6449, 0.4691], ["Cl", "1a", 0.5624, 0.0877, 0.2087], ["Cl", "1a", 0.6801, 0.22, 0.7283], ["Cl", "1a", 1.0589, 0.5396, 0.2209]], "relaxed_in": "r²SCAN+U+rVV10 (U = 2.7 eV on Mo)", "starting_structure": "a calculated one from the Alexandria database"}, "values": {"sites": {"Tl": {"Vzz_1e21_V_per_m2": 9.38, "asymmetry": 0.48}, "Mo": {"Vzz_1e21_V_per_m2": -5.11, "asymmetry": 0.36, "isotope": "95Mo", "quadrupole_coupling_size_MHz": 2.72, "highest_NQR_line_MHz": 0.796}, "H": {"Vzz_1e21_V_per_m2": 0.92, "asymmetry": 0.1, "isotope": "2H", "quadrupole_coupling_size_MHz": 0.064, "highest_NQR_line_MHz": 0.049}, "Cl1": {"Vzz_1e21_V_per_m2": 11.0, "asymmetry": 0.36, "Vzz_axis": "towards a neighbouring Mo", "isotope": "35Cl", "quadrupole_coupling_size_MHz": 21.7, "highest_NQR_line_MHz": 11.1}, "Cl2": {"Vzz_1e21_V_per_m2": -9.13, "asymmetry": 0.95, "Vzz_axis": "at 87° to the line to its nearest atom, an H", "isotope": "35Cl", "quadrupole_coupling_size_MHz": 18.0, "highest_NQR_line_MHz": 10.3}, "Cl3": {"Vzz_1e21_V_per_m2": -16.6, "asymmetry": 1.0, "isotope": "35Cl", "quadrupole_coupling_size_MHz": 32.8, "highest_NQR_line_MHz": 18.9}, "Cl4": {"Vzz_1e21_V_per_m2": 11.3, "asymmetry": 0.27, "Vzz_axis": "towards a neighbouring Mo", "isotope": "35Cl", "quadrupole_coupling_size_MHz": 22.4, "highest_NQR_line_MHz": 11.3}, "Cl5": {"Vzz_1e21_V_per_m2": 10.6, "asymmetry": 0.42, "Vzz_axis": "towards a neighbouring Mo", "isotope": "35Cl", "quadrupole_coupling_size_MHz": 20.8, "highest_NQR_line_MHz": 10.7}, "Cl6": {"Vzz_1e21_V_per_m2": 10.6, "asymmetry": 0.3, "Vzz_axis": "towards a neighbouring Mo", "isotope": "35Cl", "quadrupole_coupling_size_MHz": 21.0, "highest_NQR_line_MHz": 10.7}}}, "ground_state": {"method": "r²SCAN+U+rVV10", "program": "dft", "energy_above_hull_meV_per_atom": 71, "magnetic_order": "antiferromagnetic"}, "notes_on_the_results": {"notes": ["By Löwdin's projections, Cl1's p orbital along the axis of Vzz holds 1.67 electrons, and the two across it 1.85 each on average; Cl3's p orbital along the axis of Vzz holds 1.95 electrons, and the two across it 1.65 each on average; Cl4's p orbital along the axis of Vzz holds 1.68 electrons, and the two across it 1.86 each on average. These counts move charge from anions to cations, so they compare only between sites with like neighbours, and to about 0.03 electron. In our tests such counts followed large changes of a gradient, but not always those of about 10%.", "Where the asymmetry is near 1, Vzz's sign and axis say little.", "The remaining notes are on the crystal's structure and ground state.", "The crystal's relaxation moved far from the starting structure.", "The electrons with a U may settle in several states, and this is the lowest that a search found in this cell.", "The gap in r²SCAN+U+rVV10 may be too narrow, but a U on Mo or W can also open a gap in a crystal that is really a metal."]}, "run_times": {"this_property": ["r²SCAN+U+rVV10 single point with electric field gradients (18 atoms, 90 k-points, spin-polarised): 95 s on 16 vCPUs (Intel Xeon).", "r²SCAN+U+rVV10 single point (18 atoms, 90 k-points, spin-polarised): 1.9 min on 16 vCPUs (Intel Xeon).", "Together these used 56 vCPU-minutes."]}}